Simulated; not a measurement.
{"subject": "Diffusion of one Zr adatom on graphene", "series": ["Adatoms on graphene, in which the adatom changes", "Zr adatoms on free-standing monolayers, in which the monolayer changes"], "substrate": "The cell has C₅₀ and one adatom, in 12.27 × 12.27 Å at 60°, and is 15.5 Å high. The sheet is free-standing, with no atom held, and its unstrained r²SCAN+rVV10 lattice constant is 2.455 Å. The clean slab was relaxed in each semilocal method, also from one random shake, which found nothing lower by over 0.02 eV.", "method": {"r²SCAN+rVV10": "Plane-wave PAW in the DFT code, with a cutoff of 450 eV (the middle of a smooth one), 4 × 4 k-points centred on Γ, Gaussian smearing of 0.05 eV extrapolated to zero, and a dipole correction. Spin is collinear, with a free moment. Each site and saddle is converged to 0.03 eV/Å on DFT's own forces, and each saddle's DFT curvature along its path is negative or nearly zero, unless a doubt says otherwise. Forces had an SCF tolerance of 1e-6 eV an atom, which is looser than the default. Each energy had the default, and the program's search for lower electronic states.", "rev-vdW-DF2": "Converged in the same way at its own lattice constant (+0.4%), with a cutoff of 420 eV. r²SCAN+rVV10's points didn't give its barriers, so it had a search of its own, from those paths.", "PBEsol": "Converged in the same way at its own lattice constant (+0.2%), with a cutoff of 420 eV. r²SCAN+rVV10's points didn't give its barriers, so it had a search of its own, from those paths.", "search": "The learned potential PET-MAD-S v1.6.0 and then PET-OMat-S v1.0.0, corrected to this case's 18 r²SCAN+rVV10 points, proposed the structures. From 4 unlike places it found 1 site and traced 1 path between sites. Exchange with the surface's atoms isn't covered. Every energy here is DFT's, but which sites a saddle joins, and the stability of each point in other directions, rest on that corrected potential.", "left_out": "The energies have no zero-point or thermal part, and no spin–orbit coupling. The cell is neutral, and the surface has no defects but those named."}, "known_errors": ["Against 87 measured barriers on flat faces, mostly of metals, r²SCAN+rVV10's median error is 26% (0.08 eV), more often too high than too low, which misses our mark of 20%. Between cases that share an adatom or a substrate and differ by over 0.1 eV, it has the right order in 169 of 186 pairs, with a mean error of 47% of the mean difference. The measurements have errors too, and those of different laboratories sometimes differ severalfold. Only 9 of them aren't on metals (Ge(001), Si(001), TiO2(110), graphene), and there the median error is 31% (0.09 eV), or 26% in PBEsol.", "Against 26 measured adsorption energies of metal atoms, nearly all on metals, r²SCAN+rVV10's median error is 26% (0.53 eV; always guessing the measured median gives 15%), and it binds too strongly in 21. That misses our mark of 10%.", "A harder search from other starts, begun on another potential, was made for 10 random cases of this sort. It changed 1 of 8 barriers by over 0.03 eV (+0.03 eV), and 1 more had a value in only one of the searches. Rearranged structures are only met by chance, and it met one over 0.1 eV below the usual search's lowest in none of those cases. In one its lowest site was 0.4 eV (15%) higher.", "In 5 random cases on sheets, a wider cell changed barriers by a mean of 0.01 eV (2% of their mean size) and at most 0.02 eV, and adsorption energies by a mean of 0.03 eV (1% of their mean size) and at most 0.08 eV. In 1 case the larger cell gave no barrier."], "meanings": "An adsorption energy is from the clean slab and the free atom, and is negative where the atom binds. A barrier for hopping is the highest saddle on the lowest route that was found from the adatom's lowest site to a copy of it, less that site's energy. A structure counts as rearranged, and not as a site, if an atom of the slab has left its place, or if the adatom lies over 2 Å below where it would touch the slab from above (by covalent radii).", "energies_eV": {"barrier for hopping, in the easiest direction": {"r²SCAN+rVV10": 0.449, "rev-vdW-DF2": 0.588, "PBEsol": 0.662}, "adsorption energy": {"r²SCAN+rVV10": -1.832, "rev-vdW-DF2": -2.157, "PBEsol": -2.494}}, "agreement_between_methods": ["The barrier for hopping spans 0.213 eV among these 3 methods, or 38% of their mean size.", "The adsorption energy spans 0.662 eV among these 3 methods, or 31% of their mean size.", "They agree on the sign of each energy that more than one of them gives."], "rates_per_second": {"about": "At 25, 100, 250 and 400 °C, for crossing one copy of that saddle from the site that its barrier counts from, by transition-state theory with no tunnelling or recrossing. Every method takes r²SCAN+rVV10's prefactors, which treat the adatom alone, on a held slab, as a quantum harmonic oscillator. The prefactors haven't been checked against measurements, and an error of 0.1 eV in a barrier changes a rate 49-fold at 25 °C and 5.6-fold at 400 °C.", "hopping, in the easiest direction": {"prefactor": "1.2e13, 1.2e13, 1.2e13, 1.2e13 (from vibrations of 2.8, 2.8 and 5.5 THz at the site, and 0.7 and 5.0 THz across the saddle)", "r²SCAN+rVV10": "3.1e5, 1.0e7, 5.7e8, 5.2e9", "rev-vdW-DF2": "1.4e3, 1.4e5, 2.6e7, 4.7e8", "PBEsol": "7.9e1, 1.4e4, 5.0e6, 1.3e8", "fastest_over_slowest": "4.0e3, 7.5e2, 1.1e2, 39"}}, "routes_in_r²SCAN+rVV10": {"barrier for hopping, in the easiest direction": "Routes of this height span the whole plane. On the corrected potential one of them has 1 move, of 2.5 Å, and advances by (-2.5, 0.0) Å."}, "sites_and_saddles_in_r²SCAN+rVV10": {"lowest site": {"place": "a hexagon's centre", "nearest_neighbours_A": "6 C at 2.47", "height_over_the_clean_slab's_outermost_atom_A": 1.99, "most_displaced_atom_of_the_slab": "C, by 0.03 Å", "adatom's_Bader_charge_e": 0.86, "adatom's_Hirshfeld_moment_muB": 2.44, "cell's_moment_muB": 3.25, "change_in_the_work_function_eV": -0.8, "atoms_around_the_adatom_A": "Zr 0.00 0.00 0.00; C 0.00 1.41 -2.03; C 1.24 0.69 -2.02; C -1.23 0.69 -2.02; C -1.23 -0.73 -2.01; C 1.24 -0.73 -2.01; C 0.00 -1.45 -2.00; C 0.00 2.83 -2.01; C -2.47 1.40 -2.01; C 2.47 1.40 -2.00; C -2.47 -1.45 -1.99; C 2.47 -1.45 -1.99; C 0.00 -2.87 -1.98"}, "saddle of the hop": {"energy_over_the_lowest_site_eV": 0.449, "place": "a bond's middle", "nearest_neighbours_A": "1 C at 2.38, 1 C at 2.39", "height_over_the_clean_slab's_outermost_atom_A": 2.12, "most_displaced_atom_of_the_slab": "C, by 0.16 Å", "adatom's_Bader_charge_e": 0.74, "adatom's_Hirshfeld_moment_muB": 2.66, "cell's_moment_muB": 3.25, "change_in_the_work_function_eV": -0.82, "adatom's_rough_share_of_the_motion_along_the_path": 0.96, "atoms_around_the_adatom_A": "Zr 0.00 0.00 0.00; C 0.00 -0.71 -2.27; C 0.00 0.72 -2.27; C 1.23 -1.41 -2.16; C -1.24 -1.41 -2.16; C 1.23 1.43 -2.17; C -1.24 1.43 -2.17; C 2.46 -0.70 -2.15; C -2.47 -0.70 -2.15; C 2.46 0.72 -2.15; C -2.47 0.72 -2.15; C 1.23 -2.83 -2.12; C -1.23 -2.83 -2.12; C 1.23 2.85 -2.13; C -1.23 2.85 -2.13; C 0.00 -3.54 -2.12; C 0.00 3.55 -2.13"}}, "in_the_other_searches": {"rev-vdW-DF2": {"lowest site": {"place": "a hexagon's centre", "nearest_neighbours_A": "6 C at 2.45", "size_of_the_adatom's_moment_muB": 2.26}, "saddle of the easiest hop": {"place": "a bond's middle", "nearest_neighbours_A": "2 C at 2.34, 4 C at 2.80", "size_of_the_adatom's_moment_muB": 2.47}}, "PBEsol": {"lowest site": {"place": "a hexagon's centre", "nearest_neighbours_A": "6 C at 2.41", "size_of_the_adatom's_moment_muB": 2.16}, "saddle of the easiest hop": {"place": "the site above C", "nearest_neighbours_A": "1 C at 2.22, 1 C at 2.42, 1 C at 2.46, 1 C at 2.48", "size_of_the_adatom's_moment_muB": 2.1}}}, "clean_surface": {"work_function_eV": {"r²SCAN+rVV10": 4.27, "rev-vdW-DF2": 4.4, "PBEsol": 4.31}}, "free_atom": {"moment_muB": {"r²SCAN+rVV10": 4.0, "rev-vdW-DF2": 2.0, "PBEsol": 4.0}, "note": "Each is that method's lowest state, while the real atom has 2 unpaired electrons (by ASE's table)."}, "run_times": ["r²SCAN+rVV10 scan of a sheet's lattice constant in the DFT code (2 atoms): 6 s on 8 vCPUs (AMD EPYC).", "r²SCAN+rVV10 relaxation of a clean slab (50 atoms): 67 s on 16 vCPUs (AMD EPYC).", "search for sites and paths on the learned potential PET-MAD-S v1.6.0 (51 atoms): 64 s on 8 vCPUs (AMD EPYC).", "r²SCAN+rVV10 single points that steer the search in the DFT code, 4 runs (51 atoms): 208 to 397 s each on 16 vCPUs (AMD EPYC 9755, Intel Xeon, Intel Xeon 6975P-C).", "search for sites and paths on the learned potential PET-OMat-S v1.0.0, corrected to the DFT points so far, 9 runs (51 atoms): 41 to 161 s each on 8 vCPUs (AMD EPYC, Intel Xeon).", "r²SCAN+rVV10 points that settle a minimum, and its search for lower states, in the DFT code (51 atoms): 562 s on 16 vCPUs (Intel Xeon).", "r²SCAN+rVV10 points that settle a saddle, and its search for lower states, in the DFT code (51 atoms): 420 s on 16 vCPUs (AMD EPYC).", "r²SCAN+rVV10 single point of a clean slab, with the search for lower states, in the DFT code (50 atoms): 53 s on 16 vCPUs (AMD EPYC).", "r²SCAN+rVV10 states of a free atom in the DFT code (1 atoms): 291 s on 8 vCPUs (AMD EPYC).", "r²SCAN+rVV10 single points for the adatom's vibrations in the DFT code, 2 runs (51 atoms): 384 to 392 s each on 16 vCPUs (Intel Xeon).", "rev-vdW-DF2 scan of a sheet's lattice constant in the DFT code (2 atoms): 8 s on 8 vCPUs (AMD EPYC).", "rev-vdW-DF2 relaxation of a clean slab, 2 runs (50 atoms): 6 to 47 s each on 16 vCPUs (AMD EPYC).", "rev-vdW-DF2 single point of a clean slab, with the search for lower states, in the DFT code (50 atoms): 43 s on 16 vCPUs (AMD EPYC).", "rev-vdW-DF2 states of a free atom in the DFT code (1 atoms): 60 s on 8 vCPUs (AMD EPYC).", "rev-vdW-DF2 points that settle a minimum, and its search for lower states, in the DFT code, 2 runs (51 atoms): 235 to 256 s each on 16 vCPUs (AMD EPYC, AMD EPYC 9755).", "rev-vdW-DF2 points that settle a saddle, and its search for lower states, in the DFT code, 2 runs (51 atoms): 201 to 503 s each on 16 vCPUs (AMD EPYC, AMD EPYC 9755).", "PBEsol scan of a sheet's lattice constant in the DFT code (2 atoms): 5 s on 8 vCPUs (AMD EPYC).", "PBEsol relaxation of a clean slab, 2 runs (50 atoms): 5 to 38 s each on 16 vCPUs (AMD EPYC).", "PBEsol single point of a clean slab, with the search for lower states, in the DFT code (50 atoms): 46 s on 16 vCPUs (AMD EPYC).", "PBEsol states of a free atom in the DFT code (1 atoms): 100 s on 8 vCPUs (AMD EPYC).", "PBEsol points that settle a minimum, and its search for lower states, in the DFT code (51 atoms): 120 s on 16 vCPUs (AMD EPYC).", "PBEsol points that settle a saddle, and its search for lower states, in the DFT code, 2 runs (51 atoms): 236 to 327 s each on 16 vCPUs (Intel Xeon)."]}